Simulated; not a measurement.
{"formula": "Sc5CuIn3", "space_group": "P6_3/mcm", "property": "phonon-limited electrical resistivity", "method": {"name": "An attempt at harmonic phonons and their coupling to the electrons by linear response in r²SCAN, without spin–orbit coupling", "program": "dft", "known_error": "In our tests, several metals that have been made had an imaginary phonon in PBEsol, and of the 48 that didn't, three had one in r²SCAN."}, "structure": {"cell": {"a": 8.633, "c": 6.167}, "sites": [["Sc", "4d", "1/3", "2/3", 0], ["Sc", "6g", 0.2566, 0, 0.25], ["Cu", "2b", 0, 0, 0], ["In", "6g", 0.6079, 0, 0.25]], "relaxed_in": "r²SCAN", "starting_structure": "a calculated one from the Open Quantum Materials Database"}, "values": {"resistivity_300K_microohm_cm": null}, "ground_state": {"method": "r²SCAN", "program": "dft", "energy_above_hull_meV_per_atom": 37, "magnetic_order": "none"}, "notes_on_the_results": {"notes": ["No value is given. In r²SCAN it has an imaginary harmonic phonon, of 8.5i meV at Γ. The crystal may distort, or be held by its atoms' own motion, or the functional may be wrong. In that phonon, Cu has 63% of the atoms' mean square displacement and Sc 32%. That displacement is 63% along c and 37% in the plane of a and b. Of the mean square motion between Cu and its nearest neighbours (Sc), 5% is along the bonds and the rest across them."]}, "run_times": {"this_property": ["r²SCAN single point (18 atoms, 36 k-points): 13 s on 4 vCPUs (AMD EPYC).", "r²SCAN single point (18 atoms, 288 k-points): 8 s on 16 vCPUs (AMD EPYC).", "r²SCAN relaxation (18 atoms, 150 k-points, 2 steps): 19 s on 4 vCPUs (AMD EPYC 9R45).", "r²SCAN DFPT electron–phonon coupling with its ground state, Boltzmann resistivity and Eliashberg equations, stopped early after an imaginary phonon (18 atoms, 6×6×6 k-mesh, 2×2×2 q-mesh): 5.4 min on 60 vCPUs (AMD EPYC).", "Together these used 5.5 vCPU-hours."]}}